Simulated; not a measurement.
{"formula": "Mn2Ru(CN)6", "space_group": "P-31m", "property": "relaxed structure and formation energy", "method": {"name": "r²SCAN", "program": "dft", "known_error": "On compounds other than oxides and halides in our tests, it missed measured formation enthalpies by 0.06 eV per atom and volumes by 1.6% on average. Its competing phases and elements may have used one too. Put on one zero, their energies agreed within 0.13 meV per atom in nine of ten, but about one magnetic run in fifty ended in another state."}, "notes": ["A learned potential took the relaxation's first steps, and DFT finished it. No distortion of lower symmetry was looked for, except any that an order of spins or orbitals brings, so the crystal may be unstable against one.", "The hull is built from a list of measured and predicted phases of these elements, in the same method. Most of those were relaxed by a learned potential and then loosely by DFT, which in a few left the potential's cell as it was.", "In our tests the cohesive energies of 22 transition metals missed by 0.4 eV per atom on average, and a compound carries its elements' errors in proportion.", "Our list of phases has no other structure of this formula, so none was compared.", "The relaxed crystal is itself among the listed phases, one from the Materials Project.", "Its gap is called direct or indirect in the zone of the magnetic cell, which is twice as large as the crystal's primitive cell and folds its bands.", "r²SCAN can choose the wrong magnetic order, or give one to a crystal that really has none."], "caution": "Some of these results are doubtful; see the notes after them.", "structure": {"cell": {"a": 6.022, "c": 6.742}, "sites": [["Mn", "2c", "1/3", "2/3", 0], ["Ru", "1b", 0, 0, 0.5], ["C", "6k", 0.2577, 0, 0.3133], ["N", "6k", 0.3885, 0, 0.1842]], "relaxed_in": "r²SCAN", "before_relaxation": {"source": "a calculated one from the Open Quantum Materials Database", "space_group": "P-31m", "cell": {"a": 6.02, "c": 6.697}, "sites": [["Mn", "2c", "1/3", "2/3", 0], ["Ru", "1b", 0, 0, 0.5], ["C", "6k", 0.2592, 0, 0.3132], ["N", "6k", 0.3938, 0, 0.1839]]}}, "values": {"formation_energy_eV_per_atom": -0.019, "energy_above_hull_meV_per_atom": 149, "cohesive_energy_eV_per_atom": 5.83, "band_gap_eV": 3.1, "gap_is_direct": false, "least_direct_gap_eV": 3.14, "density_g_per_cm3": 2.88, "volume_Å3_per_atom": 14.12, "magnetic_order": "antiferromagnetic", "kind_of_order_is_decided_in_this_method": true, "net_moment_μB_per_formula_unit": 0.0, "dimensions_of_bonding": 3, "is_polar": false, "nearest_neighbours_Å": {"C–N": 1.17, "Ru–C": 2.0, "Mn–N": 2.24}, "neighbours": {"Mn": "6 N at 2.24 Å [MnN₆ octahedron, angles 78 to 99°]", "Ru": "6 C at 2.00 Å [RuC₆ octahedron, angles 85 to 95°]", "C": "1 N at 1.17 Å and 1 Ru at 2.00 Å (N–C–Ru 171°)", "N": "1 C at 1.17 Å and 2 Mn at 2.24 Å"}, "shortest_distances_of_other_pairs_Å": {"Mn–Mn": 3.48}, "lowest_mixture_of_other_formulas": [{"formula": "MnCN2", "space_group": "P6_3/mmc", "share_of_atoms": 0.533, "formation_energy_eV_per_atom": -0.31, "structure_is_from": "our own calculations"}, {"formula": "C", "share_of_atoms": 0.267}, {"formula": "N2", "space_group": "Pa-3", "share_of_atoms": 0.133, "formation_energy_eV_per_atom": -0.016, "structure_is_from": "the Materials Project"}, {"formula": "Ru", "share_of_atoms": 0.067}], "energy_above_that_mixture_meV_per_atom": 149}, "notes_on_the_results": {"notes": ["Through its 6 N, Mn shares edges with 3 Mn. That count leaves out Ru and C.", "The formation energy is relative to antiferromagnetic δ-Mn (lower in r²SCAN than its usual form), hcp Ru, graphite and N₂ molecules.", "The MnCN₂ in the mixture lies 6 meV per atom below a measured form, which is in space group R-3m (COD 1100721).", "Without a U, the gap in r²SCAN of a compound with moments on an open d shell can be several times too narrow."]}, "run_times": {"relaxation_and_ground_state": ["r²SCAN single point, 6 runs (spin-polarised): from 9 s (15 atoms, 4×4×4 k-mesh) to 22 s (15 atoms, 192 k-points) on 4 vCPUs, summing to 89 s.", "r²SCAN single point, 5 runs (30 atoms, spin-polarised): from 7 s (32 k-points, light settings) to 14 s (96 k-points) on 16 vCPUs (AMD EPYC), summing to 48 s.", "r²SCAN relaxation, 2 runs (spin-polarised): 7 s (15 atoms, 4×4×4 k-mesh, 5 steps) and 8 s (30 atoms, 32 k-points, 6 steps) on 16 vCPUs (AMD EPYC).", "r²SCAN single point with band energies, 2 runs (30 atoms, 96 k-points, spin-polarised): 16 s (bands at 34 k-points) and 24 s (bands at 38 k-points) on 16 vCPUs (AMD EPYC).", "Together these used 33 vCPU-minutes."]}}